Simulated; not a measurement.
{"title": "A matched pair for the selective deposition of Ru: Ru(PhEt)(Et-chd), with Hacac as the inhibitor, on TiN(100) and on Si₃N₄", "precursor": "Ru(PhEt)(Et-chd) [(1-ethyl-1,4-cyclohexadiene)(ethylbenzene)ruthenium]", "inhibitor": "Hacac [acetylacetone (enol)]", "co-reactant": "H₂ [hydrogen]", "series": ["Selective deposition: each precursor, after Hacac [acetylacetone (enol)], on two surfaces. The first is bare TiN(100), and the second is amorphous Si₃N₄ with 4.3 NH₂ and 4.3 NH per nm²", "Selective deposition: Ru(PhEt)(Et-chd) [(1-ethyl-1,4-cyclohexadiene)(ethylbenzene)ruthenium], after each inhibitor, on two surfaces. The first is bare TiN(100), and the second is amorphous Si₃N₄ with 4.3 NH₂ and 4.3 NH per nm²"], "method": "Plane-wave PAW DFT, on periodic slabs. Learned potentials quenched any glass and proposed the poses and paths, and r²SCAN+rVV10 refined the lowest, so it gives the structures, bond lengths and charges. The other functionals' energies are single points on those structures, with hybrids only where the slab has a gap. A lower pose or path may exist, and only a few sorts of first reaction were searched. On a layer those were up to three sorts at what is left of the surface, and one attack on the inhibitor.", "known_errors": "Such calculations failed our test of whether they predict a measured selectivity. A kinetic rule, which we fixed beforehand, turned their energies into a call of growth on one surface, on the other, or with no selectivity. It was right for 22 of 50 published cases (44%), where always saying “no selectivity” is right for 25. Of the 25 selective cases it got 6 and had 3 backwards, and it called 9 of the other 25 selective. Where all the functionals agreed it was right for 19 of 38. On 24 further cases it got 11, as does that same guess. This tests the slabs, the energies and that rule together, and says nothing of any one energy's accuracy. The simpler comparisons of rates that are given here weren't tested themselves, and neither they nor the methods' agreement should be read as a forecast of whether or where a film grows. Each surface is one small, ideal patch, which is taken to stay as it is. A rate is that of the most reactive site that was found, however scarce, so a face with few such sites can seem as reactive as one with many. Steps, grain boundaries, dirt, later reactions, the precursor's decomposition in the gas and the growth of nuclei are left out, so a ratio of first steps' rates isn't a film's selectivity. This method's transition states missed our check against measurements: r²SCAN+rVV10 put 18 of 19, mostly of small molecules on silicon and metals, lower against the gas than experiments do, and was off by 0.38 eV on average (76% of their mean size, or 3.7 decades in a rate at 250 °C), and rev-vdW-DF2 by 0.30 eV (59%). A second check judged r²SCAN+rVV10's mean errors by pass marks that we fixed beforehand. Its measurements are mostly of small molecules, and its desorptions mostly of weakly bound ones, near 200 K. The 55 free-energy barriers to desorption from metals were 22% off, mostly too high, which passes, but is no better than guessing one value for all (rev-vdW-DF2 was 30% off, mostly too low, and misses). Without Au and Ag r²SCAN+rVV10's error is 32%, which would miss. The 31 on bare oxides and graphite were 18% off, which passes (rev-vdW-DF2 was 29% off, and misses). The 20 prefactors of desorption were 1.5 decades off, mostly too high, which only just passes, but is no better than guessing one value for all. The 16 free-energy barriers to a first reaction on metals were 26% off, mostly too low, which misses (rev-vdW-DF2 was 26% off, mostly too low, and misses). The 14 free-energy barriers to a layer's decomposition on metals were 51% off, mostly too high, which misses, and is no better than guessing one value for all (rev-vdW-DF2 was 50% off, and misses). The worst was four times too high, in a perfect layer that left its fragments no free site, and 3 more layers gave no value. The 10 chances that a precursor reacts at a collision were 4.2 decades off, too high in 8, which misses, and is no better than guessing one value for all (rev-vdW-DF2 was 4.0 decades off, too high in 8, and misses). About half of those references are our estimates from the dose that saturates a face, whereas the calculation is for its best site. The 12 chances that H₂ or CH₄ reacts at a collision with a metal were 1.6 decades off, too high in 12, which passes (rev-vdW-DF2 was 1.0 decades off, too high in 10, and passes). The 43 full layers' densities were 27% off, which misses. On metals the outcome was right for 42 of 43 molecules that react on heating, and 18 of 27 that leave whole, which misses. Another 5 of its slowest cases hadn't ended. No rate was checked for a precursor of Mo, Ru or Hf, on a native oxide, or for any precursor on a layer. The Si₃N₄ slab isn't in its lowest form. The values here count from the slab as it was prepared, unless they say otherwise.", "definitions": "Energies are electronic ones, in eV, with no zero-point term. A binding energy, a top and a reaction energy count from the surface and the molecule apart, and are negative where they lie lower. A reaction's top is its highest saddle, or what stands in for one, and its products may lie higher still. Its barrier is that top above the whole molecule's bound state, as it's given. No barrier was searched between that state and the gas or a path's start, so the desorption barrier is taken as the binding's size. A reaction's values are those of the site where its path was followed, and its product may lie lower at another. A table of the fastest reaction's rates takes each method's own fastest at each temperature. But on a layer each reaction's way in from the gas was followed too, and gives the top where it's the harder step. A layer's loss counts from the intact layer, with any co-reactant apart. It's that of one of the better-held molecules, so a weaker one may go sooner, and the last ones later. A method that has no value for it is given r²SCAN+rVV10's in the fates. Those and the uptakes are a freshly dosed layer's, before any co-reactant. A star marks what is bound to the surface, and ·H a molecule or ligand that has taken up a hydrogen.", "rates": {"about": "Rates are by transition-state theory, from each named method's energies on r²SCAN+rVV10's structures, with a value for each temperature. The spread is the range of the methods' logarithms. rev-vdW-DF2 and optB88-vdW are close kin, so their agreement shows little. Gases are ideal, with their translation, rigid rotation, symmetry number and spin. Calculated vibrations are r²SCAN+rVV10's harmonic ones, of the whole molecule and of the surface's light atoms that it engages. A small imaginary one counts as real, and any under 50 cm⁻¹ is raised to that. Estimated vibrations come from a rule of ours, which turns a gas's rigid motions into soft vibrations and is fitted to calculated ones, so their prefactors are only typical ones. On 919 calculated states, most of them outside that fit, it misses the free energy's thermal part by 12% on average (about 13-fold in a rate at 280 °C), and by far more with bulky ligands, so it's shifted to match a like calculated state where there is one. For a bulky precursor that is bonded or reacting on an insulator's layer, that shift instead comes from fits of ours to how tightly its structure is held, made on about 4,000 calculated states. With each face left out in turn, they miss those states' thermal part by 5% on average (about threefold in a rate at 250 °C). They're less sure in the most crowded states, and at a top that is no saddle. On a conductor's layer the same fits are used, and are less sure, since they were made on insulators. They're corrected there by half of their mean miss on the clean face, for that precursor or else for others. Every site is taken to cover 0.2 nm², to match the calculated one, to ignore its neighbours and to trap each molecule that strikes it while it's empty. Desorption follows from that by detailed balance. “At once” marks a constant over kT/h, about 10¹³ s⁻¹, where this theory fails and no spread is given. A reaction's rate is how fast an unreacted site is converted for good, if that were its only reaction. A product can fall back until its by-product leaves, or until a further step uses it up, which is assumed to take a second. Only the time that a site spends unreacted is counted, so a rate can exceed that step's. A layer's group that leaves as a molecule counts as lost only once it's in the gas. An H atom that splits off an arriving molecule on a metal is assumed not to return. The rate includes the wait for a molecule, so it can't exceed the collisions, and methods that all reach that limit may still differ on the barrier. Tunnelling, other conformers and a weakly bound molecule's free gliding are left out, so the spread isn't the whole error. These are single steps on an ideal face, and not rates of growth.", "celsius": [150, 250, 350], "pressures_Pa": {"precursor": 10, "inhibitor": 100, "co-reactant": 100}}, "surfaces": {"TiN(100)": {"is": "bare TiN(100)", "work_function_eV": {"r²SCAN+rVV10": 2.79}}, "Si₃N₄": {"is": "amorphous Si₃N₄ with 4.3 NH₂ and 4.3 NH per nm²", "note": "This is one patch of 1.2 nm² of one glass, whose sites differ from each other and from other patches'. Its top has tetrahedra that share an edge, which may be unusually reactive.", "slab's_band_edges_from_the_vacuum_eV": {"r²SCAN+rVV10": {"highest_filled": -4.53, "lowest_empty": -0.76}, "HSE06-D3(BJ)": {"highest_filled": -5.15, "lowest_empty": -0.75}}}}, "precursor_on_the_clean_surfaces": {"TiN(100)": {"cell": "1.16 nm², 104 atoms before the gas, 3×3 k-points and 510 eV", "doubts": ["Some of these results are doubtful; see the notes after them."], "whole_molecule": {"held_by": "no bond or hydrogen bond, going by distances", "shortest_distances_Å": {"its H to the face's Ti": 2.38}, "its_most_stretched_bond": "Ru–C, by 4%", "bader_charge_of_the_bound_molecule_e": -0.11, "binding_energy_eV": {"r²SCAN+rVV10": -1.24, "rev-vdW-DF2": -1.01, "optB88-vdW": -1.31, "spread": "0.30 eV (24%)"}, "vibrations": "calculated", "desorption": {"log10_rate_constant_per_second": {"r²SCAN+rVV10": [4.2, 6.9, 8.7], "rev-vdW-DF2": [7.0, 10.6], "optB88-vdW": [3.4, 6.2, 8.1]}}}, "fastest_reaction_by_r²SCAN+rVV10_at_250_C": {"equation": "Ru(PhEt)(Et-chd) → Ru(PhEt)* + Et-chd*", "doubts": ["Some of these results are doubtful; see the notes after them."], "sort": "scission of its Ru–Et-chd bond", "lengths_at_its_top_Å": {"Ru–C, parting": 2.12}, "bader_charge_of_the_gas's_atoms_at_its_end_e": -0.46, "vibrations": "calculated", "log10_prefactor_per_second_at_250_C": 13.0, "notes_on_the_results": {"doubts": ["Another proposed path, which might be lower, came to nothing in DFT.", "Its saddle is very loose, or another motion's.", "On its path the molecule comes near its periodic image, so the values include that contact.", "Its reaction energy is that of a lower form of the product, to which no way was calculated."]}}, "other_reactions": [{"equation": "Ru(PhEt)(Et-chd) → Ru(Et-chd)* + PhEt*", "notes_on_the_results": {"doubts": ["No path was found."]}}], "notes_on_the_results": {"doubts": ["The bound molecule comes within 2.4 Å of its periodic image, so its energy includes that contact.", "The lowest pose, at -1.90 eV in r²SCAN+rVV10, has one of the molecule's own bonds open. It isn't taken as the bound molecule, as a reaction's path opens such a bond on its way. That can be easy, and a molecule that settles in that pose is held more firmly, and may face higher barriers, than is given.", "No result was reached for scission of its Ru–PhEt bond, which might be fast."]}}, "Si₃N₄": {"cell": "1.16 nm², 105 atoms before the gas, 1×1 k-points and 510 eV", "doubts": ["Some of these results are doubtful; see the notes after them."], "whole_molecule": {"held_by": "no bond or hydrogen bond, going by distances", "shortest_distances_Å": {"its H to the face's Si": 2.91}, "bader_charge_of_the_bound_molecule_e": -0.02, "binding_energy_eV": {"r²SCAN+rVV10": -1.01, "rev-vdW-DF2": -0.88, "optB88-vdW": -1.17, "HSE06-D3(BJ)": -1.16, "ωB97M-V": -1.13, "spread": "0.29 eV (29%)"}, "vibrations": "calculated", "desorption": {"log10_rate_constant_per_second": {"r²SCAN+rVV10": [7.4, 9.5, 10.8], "rev-vdW-DF2": [8.9, 10.7, 11.9], "optB88-vdW": [5.5, 7.9, 9.5], "HSE06-D3(BJ)": [5.7, 8.1, 9.7], "ωB97M-V": [8.3, 9.9]}}}, "fastest_reaction_by_r²SCAN+rVV10_at_250_C": {"equation": "Ru(PhEt)(Et-chd) → Ru(PhEt)* + Et-chd", "doubts": ["Its top is the highest structure on the lowest way through all that DFT's search calculated, and may be no true saddle.", "Some of these results are doubtful; see the notes after them."], "sort": "loss of its Et-chd to the gas", "lengths_at_its_top_Å": {"Ru–C, parting": 4.72, "Ru–N, forming": 2.32}, "desorption_barrier_of_the_by_product_eV": {"rev-vdW-DF2": 0.47, "optB88-vdW": 0.73, "HSE06-D3(BJ)": 0.61}, "vibrations": "calculated", "log10_prefactor_per_second_at_250_C": 15.1, "notes_on_the_results": {"doubts": ["An approximate top stands in for its transition state, so its rate is rough.", "The total spin changes on its way, and that crossing wasn't calculated."]}}, "other_reactions": [{"equation": "N–H* + Ru(PhEt)(Et-chd) → N–Ru(PhEt)(Et-chd·H)*", "doubts": ["Some of these results are doubtful; see the notes after them."], "notes_on_the_results": {"doubts": ["At 250 °C its product mostly falls back.", "Its path passes through a reacted state 0.4 eV below its product in r²SCAN+rVV10, in which the new bonds aren't yet those of the equation. The reaction may stop there, and that earlier step has no rate of its own here."]}}, {"equation": "N–H* + Ru(PhEt)(Et-chd) → N–Ru(Et-chd)(PhEt·H)*", "doubts": ["Some of these results are doubtful; see the notes after them."], "notes_on_the_results": {"doubts": ["At 250 °C its product mostly falls back.", "On its path the molecule comes near its periodic image, so the values include that contact."]}}], "notes_on_the_results": {"doubts": ["The bound molecule comes within 2.9 Å of its periodic image, so its energy includes that contact."]}}}, "inhibitor_on_the_clean_surfaces": {"TiN(100)": {"cell": "1.16 nm², 104 atoms before the gas, 3×3 k-points and 540 eV", "whole_molecule": {"held_by": "2 bonds between its O and the face's Ti and 1 bond between its C and the face's Ti", "shortest_distances_Å": {"its O to the face's Ti": 1.99, "its C to the face's Ti": 2.27}, "its_most_stretched_bond": "C–O, by 14%", "bader_charge_of_the_bound_molecule_e": -1.17, "binding_energy_eV": {"r²SCAN+rVV10": -2.19, "rev-vdW-DF2": -1.7, "optB88-vdW": -1.95, "spread": "0.49 eV (22%)"}, "vibrations": "calculated", "desorption": {"log10_prefactor_per_second_at_250_C": 19.9, "log10_rate_constant_per_second": {"r²SCAN+rVV10": [-0.6, 2.7], "rev-vdW-DF2": [0.3, 4.1, 6.6], "optB88-vdW": [-2.6, 1.8, 4.7]}}}, "fastest_reaction_by_r²SCAN+rVV10_at_250_C": {"equation": "Hacac → acac* + H*, by O–H scission, with the H going to the face's N", "doubts": ["Some of these results are doubtful; see the notes after them."], "sort": "scission of its O–H bond at the face's N", "lengths_at_its_top_Å": {"O–H, parting": 1.14, "H–N, forming": 1.37}, "bader_charge_of_the_gas's_atoms_at_its_end_e": -0.5, "vibrations": "calculated", "log10_prefactor_per_second_at_250_C": 14.4, "notes_on_the_results": {"doubts": ["By r²SCAN+rVV10 at 250 °C its H could return within a second, so its rate holds only if that H is carried off."]}}, "other_reactions": [{"equation": "Hacac → C₅H₇O₂* + H*, by C–H scission, with the H going to the face's N", "notes_on_the_results": {"doubts": ["At 250 °C its product mostly falls back."]}}]}, "Si₃N₄": {"cell": "1.16 nm², 105 atoms before the gas, 1×1 k-points and 540 eV", "whole_molecule": {"held_by": "2 hydrogen bonds between its O and the face's H", "shortest_distances_Å": {"its O to the face's H": 2.11}, "bader_charge_of_the_bound_molecule_e": 0.0, "binding_energy_eV": {"r²SCAN+rVV10": -0.72, "rev-vdW-DF2": -0.67, "optB88-vdW": -0.85, "HSE06-D3(BJ)": -0.76, "ωB97M-V": -0.76, "spread": "0.18 eV (25%)"}, "vibrations": "calculated", "desorption": {"log10_prefactor_per_second_at_250_C": 17.4, "log10_rate_constant_per_second": {"r²SCAN+rVV10": [10.2, 11.6, 12.5], "rev-vdW-DF2": [10.8, 12.0, 12.9], "optB88-vdW": [8.6, 10.3, 11.4], "HSE06-D3(BJ)": [9.7, 11.2, 12.2], "ωB97M-V": [9.6, 11.1, 12.1], "spread": [2.2, 1.7, 1.5]}}}, "fastest_reaction_by_r²SCAN+rVV10_at_250_C": {"equation": "NH₂* + Hacac → acac* + NH₃ (one of its paths)", "doubts": ["Its top is the highest structure on the lowest way through all that DFT's search calculated, and may be no true saddle.", "Some of these results are doubtful; see the notes after them."], "sort": "condensation of its O–H with the face's N–H group", "lengths_at_its_top_Å": {"O–H, parting": 1.83, "H–N, forming": 1.02, "Si–O, forming": 1.73}, "reaction_energy_with_the_by_product_in_the_gas_eV": {"r²SCAN+rVV10": -0.43, "rev-vdW-DF2": -0.37, "HSE06-D3(BJ)": -0.5, "ωB97M-V": -0.58}, "vibrations": "calculated", "log10_prefactor_per_second_at_250_C": 11.9, "notes_on_the_results": {"doubts": ["An approximate top stands in for its transition state, so its rate is rough."]}}, "other_reactions": [{"equation": "Hacac → acac* + H*, by O–H scission, opening one of the face's Si–N bonds", "notes_on_the_results": {"doubts": ["At 250 °C its product mostly falls back."]}}, {"equation": "NH₂* + Hacac → acac* + NH₃ (one of its paths)", "r²SCAN+rVV10": {"reaction_energy_with_the_by_product_in_the_gas_eV": -0.04, "the_same_with_the_product_settled_to_a_lower_form_which_the_rates_do_not_use_eV": -0.2}}]}}, "inhibitor_layers": {"TiN(100)": {"form": "a layer of C₅H₇O₂ from Hacac, held by O–Ti bonds (Hacac → C₅H₇O₂* + ½ H₂)", "doubts": ["Some of these results are doubtful; see the notes after them."], "molecules_in_the_cell": 6, "molecules_per_nm2": 3.4, "height_Å": 5.0, "bonds_to_the_face": {"O–Ti": {"for_each_molecule": 2.0, "mean_Å": 1.98}}, "share_of_the_face_hidden_from_above": 0.95, "widest_opening_from_above_Å": 0.7, "widest_opening_with_one_missing_Å": 2.2, "energy_of_adding_the_first_eV": {"r²SCAN+rVV10": -2.22, "rev-vdW-DF2": -1.87, "optB88-vdW": -2.12, "spread": "0.35 eV (16%)"}, "loss_by_H₂": {"equation": "C₅H₇O₂* + H₂ → Hacac + H*", "note": "In r²SCAN+rVV10 its top is crossed far faster than this, and the rate is set by the escape of what leaves.", "reaction_energy_with_the_by_product_adsorbed_eV": {"r²SCAN+rVV10": 0.97, "rev-vdW-DF2": 1.17, "optB88-vdW": 1.17, "spread": "0.20 eV (21%)"}, "reaction_energy_with_the_by_product_in_the_gas_eV": {"r²SCAN+rVV10": 2.23, "rev-vdW-DF2": 1.91, "optB88-vdW": 2.25, "spread": "0.34 eV (15%)"}, "vibrations": "calculated", "log10_rate_per_molecule_per_second": {"r²SCAN+rVV10": [-16.7, -11.6, -8.1], "rev-vdW-DF2": [-12.9, -7.2], "optB88-vdW": [-16.9, -11.8, -8.3]}}, "notes_on_the_results": {"doubts": ["The program warned of the cell with 3 molecules (density in vacuum).", "The program warned of the cell with 4 molecules (density in vacuum).", "The program warned of the cell with 5 molecules (density in vacuum).", "The program warned of the cell with 7 molecules (density in vacuum).", "The program warned of the layer with a hole (density in vacuum)."]}}, "Si₃N₄": {"form": "a layer of C₅H₇O₂ from Hacac, held by O–Si bonds, in place of some of the face's NH₂ (Hacac + NH₂* → C₅H₇O₂* + NH₃)", "molecules_in_the_cell": 4, "molecules_per_nm2": 3.4, "height_Å": 4.0, "bonds_to_the_face": {"O–Si": {"for_each_molecule": 1.0, "mean_Å": 1.68}}, "hydrogen_bonds": {"the face's N–H to its O": {"for_each_molecule": 1.0, "mean_Å": 2.02}}, "share_of_the_face_hidden_from_above": 0.93, "widest_opening_from_above_Å": 1.2, "widest_opening_with_one_missing_Å": 3.9, "face's_protons_left_in_the_cell": {"N–H": 7}, "energy_of_adding_the_first_eV": {"r²SCAN+rVV10": -0.43, "rev-vdW-DF2": -0.37, "HSE06-D3(BJ)": -0.5, "ωB97M-V": -0.58}, "notes_on_the_results": {"doubts": ["By r²SCAN+rVV10 this form wouldn't be taken up in 100 s at 100 Pa and then stay for a second, between 100 and 300 °C, so the layer may not form."]}}}, "precursor_on_a_full_layer": {"TiN(100)": {"not_searched": ["The clean face's reaction Ru(PhEt)(Et-chd) → Ru(Et-chd)* + PhEt* wasn't searched here."], "whole_molecule": {"held_by": "no bond or hydrogen bond, going by distances", "shortest_distances_Å": {"its H to an inhibitor's H": 2.13}, "height_of_its_Ru_above_the_undisturbed_layer's_highest_heavy_atom_Å": 4.0, "bader_charge_of_the_bound_molecule_e": -0.01, "binding_energy_eV": {"r²SCAN+rVV10": -0.7, "rev-vdW-DF2": -0.6, "optB88-vdW": -0.89, "spread": "0.29 eV (41%)"}, "vibrations": "estimated", "desorption": {"log10_rate_constant_per_second": {"r²SCAN+rVV10": [12.1, "at once", "at once"], "rev-vdW-DF2": ["at once", "at once", "at once"], "optB88-vdW": [9.8, 11.6, 12.8]}}}}, "Si₃N₄": "It isn't given here, since this layer isn't shown to stay at any of these temperatures, by any of the methods."}, "precursor_on_a_layer_with_one_molecule_missing": {"TiN(100)": {"not_searched": ["The clean face's reaction Ru(PhEt)(Et-chd) → Ru(Et-chd)* + PhEt* wasn't searched here.", "The products of scission of its Ru–Et-chd bond didn't keep their bonds as DFT relaxed them."], "whole_molecule": {"held_by": "no bond or hydrogen bond, going by distances", "shortest_distances_Å": {"its Ru to an inhibitor's H": 3.05}, "height_of_its_Ru_above_the_undisturbed_layer's_highest_heavy_atom_Å": 3.1, "bader_charge_of_the_bound_molecule_e": 0.01, "binding_energy_eV": {"r²SCAN+rVV10": -0.71, "rev-vdW-DF2": -0.6, "optB88-vdW": -0.9, "spread": "0.30 eV (42%)"}, "vibrations": "estimated", "desorption": {"log10_rate_constant_per_second": {"r²SCAN+rVV10": [12.0, "at once", "at once"], "rev-vdW-DF2": ["at once", "at once", "at once"], "optB88-vdW": [9.6, 12.7]}}}}, "Si₃N₄": "It isn't given here, since this layer isn't shown to stay at any of these temperatures, by any of the methods."}, "comparison": {"about": "These are calculated steps on ideal slabs, and no forecast of whether or where a film grows, even where the methods agree. A rule that we built on such steps called 22 of 50 published cases of selective deposition rightly (44%), where always saying “no selectivity” gets 25. What follows comes from the same states as the rates above. The precursor's uptake is how often an empty site gains it for at least a second. Where the bound molecule stays that long, every collision is assumed to count, less any that a calculated saddle before that state turns back. Otherwise it's the collisions times the chance of its likeliest reaction that leaves its central atom there. It has a range where a product can fall back or carry that atom off, or where the whole molecule, if it ignored its neighbours, would fill most sites but leaves within a second, as the further step that uses that state up takes a second or no time. Where r²SCAN+rVV10 has a by-product leave within that second, its calculated exit is the further step, and gives no range. By our own criterion the inhibitor stays where a lone molecule takes the layer's form within 100 s at 100 Pa, and then can't return to the gas within a second. A form that loses an H to a metal, or an acidic one to a bare metallic nitride's N or a metal's adsorbed O (whose hop to the metal is assumed), stays instead unless it's over 0.2 eV uphill in free energy, with that H adsorbed or gone as H₂ at 0.1 Pa, and always where we lack the H's energy. The layer is then taken to be complete, unless heat removes one of its molecules, or takes one over the top of a scission on a metal (other than a β hydrogen's), within a second, which may only thin it, and the precursor then has no rate. Nor has it where a form that wouldn't last crosses such a top, or loses one of two fragments other than H, sooner than it returns to the gas. Otherwise, where no form stays the surface is taken to be clean, though a few molecules may still break there, and where only another form does, whose layer wasn't calculated, the precursor has no rate. A layer is full by our own cut-off on what a further molecule gains, and a missing molecule's site is as it was before the inhibitor came. Further bonds, cross-links and reactions of a molecule's leftover ligands are left out, and only a few sorts of loss were searched. A form that has given off a by-product is assumed not to return, though on a hydroxylated oxide it might, by taking a neighbouring OH's proton.", "the_inhibitor's_fate": {"TiN(100)": {"note": "These leave out its decomposition, which has no calculated rate.", "r²SCAN+rVV10": ["stays unless it decomposes", "stays unless it decomposes", "stays unless it decomposes"], "rev-vdW-DF2": ["stays unless it decomposes", "stays unless it decomposes", "stays unless it decomposes"], "optB88-vdW": ["stays unless it decomposes", "stays unless it decomposes", "stays unless it decomposes"]}, "Si₃N₄": {"r²SCAN+rVV10": ["reacts too slowly to stay", "reacts too slowly to stay", "reacts too slowly to stay"], "rev-vdW-DF2": ["reacts too slowly to stay", "reacts too slowly to stay", "reacts too slowly to stay"], "optB88-vdW": ["reacts too slowly to stay", "reacts too slowly to stay", "reacts too slowly to stay"], "HSE06-D3(BJ)": ["reacts too slowly to stay", "reacts too slowly to stay", "reacts too slowly to stay"], "ωB97M-V": ["reacts too slowly to stay", "reacts too slowly to stay", "reacts too slowly to stay"]}}, "log10_of_the_precursor's_uptake_on_TiN(100)_over_that_on_Si₃N₄": {"without the inhibitor": {"r²SCAN+rVV10": ["8.6 to 10.9", 7.9, 6.2], "rev-vdW-DF2": ["5.5 to 11.6", "4.7 to 8.9", "4.2 to 7.2"], "optB88-vdW": ["5.9 to 18.2", "5.0 to 8.8", "4.4 to 6.5"], "spread": [7.3, 3.2, 2.0]}}, "at_250_C": {"the inhibitor": "By r²SCAN+rVV10, on TiN(100) the inhibitor stays unless it decomposes, and on Si₃N₄ it reacts too slowly to stay. On TiN(100) the layer's form lasts only if the H that it loses is carried off. On TiN(100) no rate is given for the layer's loss by heat. On Si₃N₄ the inhibitor would react in about 10^4.3 s, so a longer dose or a slightly lower barrier would leave some of it. On Si₃N₄ the inhibitor's own barrier is rough, as its top is no saddle.", "without the inhibitor": "By r²SCAN+rVV10, on TiN(100) the precursor is taken up by reacting (Ru(PhEt)(Et-chd) → Ru(PhEt)* + Et-chd*), at about 10^-3 s⁻¹. On TiN(100) that reaction may have an easier way than the one that is given, so the rate may be too low. On TiN(100) a reaction whose path wasn't found could be faster. On Si₃N₄ the precursor is taken up by reacting (Ru(PhEt)(Et-chd) → Ru(PhEt)* + Et-chd), at under 10^-10 s⁻¹. On Si₃N₄ the top is approximate, so the rate is rough. On Si₃N₄ that reaction may have an easier way than the one that is given, so the rate may be too low. Its calculated uptake is at least tenfold faster on TiN(100) by all 3 methods. It's under 10^-4 s⁻¹ on both by rev-vdW-DF2."}}, "run_times": {"about": "Measured hours of all the calculations that this pair draws on, most of which other records share. A card is a GPU.", "programs": ["dft", "dft", "PET-MAD-S 1.6.0", "dft-python", "simple-dftd3 1.7"], "r²SCAN+rVV10": {"core_hours": 2444.16, "card_hours": 2.1}, "rev-vdW-DF2": {"core_hours": 197.92}, "optB88-vdW": {"core_hours": 190.35}, "HSE06-D3(BJ)": {"core_hours": 1.11, "card_hours": 0.21}, "ωB97M-V": {"core_hours": 2.83, "card_hours": 0.35}, "searches, and other runs": {"core_hours": 803.04, "card_hours": 0.3}}}